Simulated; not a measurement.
{"step": "CCCHCC* → CHCC* + C2*", "face": "θ-CuAl₂(001)", "about": "Part of a network of reactions for the thermal atomic layer deposition of CuAl2 on itself. The slab was cut from the crystal at rev-vdW-DF2's lattice (a = 6.044, c = 4.870 Å), and is 7.1 Å thick, with its lowest 55% of atoms held and Al outermost. In rev-vdW-DF2 it had the lowest surface energy of 29 endings of 9 low-index faces that aren't polar, each in its smallest cell, at chemical potentials midway between those of the film's equilibria with its two neighbouring solids. In rev-vdW-DF2's tests of this slab with Cl, CO and an adatom, a finer k-mesh than the energies' moved an energy of adsorption by up to 0.07 eV (5.8%), a wider cell (where the site was the same) by 0.02 eV (1.8%), and more held layers by 0.10 eV (8.0%), where the percentages are of those energies' mean size. The film is taken to be this form of the crystal, though it may grow in another, or be amorphous.", "method": "Plane-wave PAW DFT in our DFT code. rev-vdW-DF2 made the structures and vibrations, from starts that learned potentials proposed, and r²SCAN+rVV10, optB88-vdW and RPBE are single points on those structures. optB88-vdW is close kin to rev-vdW-DF2, so their agreement shows little, and RPBE has no dispersion, so it binds large fragments too weakly. A star marks what is adsorbed. Each fragment is alone in its cell on a clean face, where a film that grows is crowded and rough. Energies are electronic, with no zero-point energy unless they say so. The slab is Al64Cu24, with its lowest 48 atoms held, in a cell of 1.46 nm² by 25 Å, with a dipole correction. Its k-mesh is 3×3 for structures and 3×3 for energies, which are extrapolated from a Gaussian smearing of 0.2 eV. Each energy had a search for lower electronic states. rev-vdW-DF2's also tested for a magnet, and the other methods have spin only where it found one. Wavenumbers are with the slab held still, so by the reduced mass the stretch of a bond to one of its atoms is too low, by up to about half where that atom is much the lighter. Reactants and products are each at their lowest found, and apart, from runs that aren't among those timed here. Atoms count as bonded within 1.22 times the sum of their covalent radii plus 0.1 Å, and hollows of different stacking aren't told apart.", "search": "The learned potential PET-MAD began 18 scans and 40 guesses with the bonds half made, and refined the lowest, which it also tried at 24 other places. Another learned potential climbed from 32 copies of the lowest tops. DFT tried 3 of the lowest paths, and a lower one may exist. Moves between sites and conformers are taken to be faster than the step. One calculator jumped between all these structures, which is the likely cause of any warning on its trajectory's energy.", "known_errors": ["Against 15 barriers of small molecules on Ru, Rh, Ir and NiAl, derived from measurements (three are those of functionals that match molecular beams, one of them RPBE), the mean absolute error was 0.41 eV (46% of the mean size) in rev-vdW-DF2, 0.50 (55%) in r²SCAN+rVV10, 0.35 (39%) in optB88-vdW and 0.16 (18%) in RPBE. On average rev-vdW-DF2 put the 7 from the gas 0.56 eV (77%) too low, the 5 splittings on the surface 0.29 eV (31%) too low and the 3 recombinations 0.28 eV (22%) too high. In rev-vdW-DF2, 29 differences between them of over 0.2 eV (0.87 on average) were 58% off, and 86% had the right sign. So rev-vdW-DF2 missed our pass mark (0.2 eV and 25%, with differences under 50% off and 85% right in sign). RPBE met it. Trends between faces are barely tested. No measured case had a halogen, a precursor or a large ligand, or was on Mo or a silicide.", "A random 162 steps were searched again on PET-MAD alone, about three times as hard and from another seed. In rev-vdW-DF2 its top was over 0.1 eV lower (about 14% of a typical barrier) in 24, and that much higher in 11. Only 10 of the lower ones were converged saddles that lead to the products, and those were at most 0.5 eV lower.", "As a test of the program alone, VASP made r²SCAN+rVV10 single points on the same structures for 1099 steps of smaller fragments without spin. Its barriers differed from our DFT code's by a mean 0.004 eV (0.6% of their mean size), and by at most 0.03."], "outcome": "The top is a saddle that was converged on DFT's forces, with a negative curvature along its mode. DFT relaxations from its two sides gave the structures before and after it. Those could stop at 0.05 eV/Å, so either may be a shelf and no true minimum.", "top_above_the_reactants_eV": {"rev-vdW-DF2": 0.74, "r²SCAN+rVV10": 0.77, "optB88-vdW": 0.67, "RPBE": 1.02, "range": "0.35 eV, 44% of their mean size (0.10 eV without RPBE)"}, "reaction_energy_eV": {"rev-vdW-DF2": 0.0, "r²SCAN+rVV10": 0.17, "optB88-vdW": -0.15, "RPBE": 0.15, "range": "0.32 eV, 272% of their mean size (0.32 eV without RPBE)", "signs": "differ"}, "rates": {"about": "By transition-state theory, at kT/h over the highest in free energy of the top and the two sides, with no tunnelling, diffusion or count of equivalent paths. Where two fragments meet, a constant is per site, and is to be multiplied by both coverages. The adsorbate's atoms vibrate harmonically on a rigid slab, with imaginary modes and those under 50 cm⁻¹ raised to that, which understates the entropy of what is loosely bound.", "°C": [200, 300, 400], "forward": {"rev-vdW-DF2_zero_point_change_to_the_top_eV": -0.05, "rev-vdW-DF2_prefactor_over_the_top_at_300_°C_per_s": "1.2e+12", "log10_rate_constant_per_s": {"rev-vdW-DF2": [4.8, 6.0, 7.0], "r²SCAN+rVV10": [4.4, 5.7, 6.7], "optB88-vdW": [5.5, 6.6, 7.4], "RPBE": [1.8, 3.6, 4.9], "range": [3.7, 3.0, 2.5], "range_without_RPBE": [1.1, 0.9, 0.7]}}, "backward": {"rev-vdW-DF2_zero_point_change_to_the_top_eV": -0.01, "rev-vdW-DF2_prefactor_over_the_top_at_300_°C_per_s": "8.0e+12", "log10_rate_constant_per_s": {"rev-vdW-DF2": [5.2, 6.6, 7.5], "r²SCAN+rVV10": [6.5, 7.7, 8.5], "optB88-vdW": [4.2, 5.8, 6.9], "RPBE": [3.7, 5.3, 6.5], "range": [2.8, 2.4, 2.0], "range_without_RPBE": [2.3, 1.9, 1.6]}}}, "in_rev-vdW-DF2": {"apart": {"CCCHCC*": "C to 3 Al; C to 1 Al; C to 2 Al", "C2*": "C to 2 Al and 1 Cu (×2)", "CHCC*": "C to 2 Al (×2)"}, "along_the_path": {"before": {"eV_against_the_top_on_the_structures_mesh": -0.71, "parting_C3–C5_Å": 1.52, "bonded": "C to 2 Al; C to 1 Al; C to 2 Al and 1 Cu (×2)"}, "top": {"eV_against_the_top_on_the_structures_mesh": 0.0, "parting_C3–C5_Å": 2.37, "bonded": "C to 2 Al; C to 1 Al; C to 2 Al and 1 Cu (×2)"}, "after": {"eV_against_the_top_on_the_structures_mesh": -0.34, "parting_C3–C5_Å": 3.23, "bonded": "C to 2 Al; C to 1 Al (×2); C to 2 Al and 1 Cu (×2)"}}, "at_the_top": {"bonds_to_the_slab_Å": {"C1–Al(s)": [1.98, 2.0], "C3–Al(s)": [2.0], "C5–Al(s)": [2.01, 2.53], "C5–Cu(s)": [2.12], "C6–Al(s)": [2.0, 2.03], "C6–Cu(s)": [2.11]}, "own_bonds_Å": {"C1–C2": 1.3, "C2–C3": 1.32, "C3–H4": 1.09, "C5–C6": 1.33}, "bader_charge_e": -4.05, "bader_charges_e": {"C1": -1.14, "C2": -0.38, "C3": -0.51, "H4": 0.08, "C5": -0.86, "C6": -1.25}, "work_function_eV": {"clean": 4.06, "with_it": 4.17}, "d_band_centre_of_the_bonded_atoms_when_clean_eV": -3.8, "largest_move_of_a_slab_atom_Å": 0.63, "wavenumbers_cm-1": "144i 173 241 321 352 389 407 423 466 543 564 603 632 919 1198 1405 1771 3123", "structure_Å": "C1 0.00 0.00 1.41; C2 0.84 0.82 1.98; C3 1.89 1.61 2.11; H4 2.38 1.97 3.01; C5 3.48 0.26 0.99; C6 2.93 -0.94 0.83; Al(s) 1.00 -1.44 0.46; Al(s) -1.10 0.92 0.06; Al(s) 2.13 2.27 0.23; Cu(s) 2.97 0.01 -1.05; Al(s) 5.17 1.04 0.25; Al(s) 3.89 -2.55 0.11"}}, "notes_on_the_results": {"doubts": ["CHCC* moves an atom of the slab by 0.84 Å, so it doesn't simply lie on the face as that was cut."]}, "run_times": ["a search for a fragment's poses with the learned potential PET-MAD (94 atoms): 659 s on 16 vCPUs (AMD EPYC).", "a search for a step's saddles with the learned potential PET-MAD (94 atoms): 871 s on 16 vCPUs (AMD EPYC).", "rev-vdW-DF2 search for a saddle and its ends in our DFT code, with the learned potential PET-MAD choosing the steps, 2 runs (94 atoms): 983 to 1,097 s each on 16 vCPUs (AMD EPYC).", "rev-vdW-DF2 relaxation of a slab in our DFT code (88 atoms): 45 s on 16 vCPUs (AMD EPYC).", "rev-vdW-DF2 single point on a slab in our DFT code, with a search for lower electronic states, 3 runs (88 to 94 atoms): 29 to 464 s each on 16 vCPUs (AMD EPYC).", "r²SCAN+rVV10 single point on a slab in our DFT code, with a search for lower electronic states, 2 runs (88 to 94 atoms): 112 to 197 s each on 16 vCPUs (AMD EPYC).", "optB88-vdW single point on a slab in our DFT code, with a search for lower electronic states, 2 runs (88 to 94 atoms): 32 to 116 s each on 16 vCPUs (AMD EPYC).", "RPBE single point on a slab in our DFT code, with a search for lower electronic states, 2 runs (88 to 94 atoms): 34 to 61 s each on 16 vCPUs (AMD EPYC).", "searches for saddles and their ends with a learned potential, and not DFT (94 atoms): 19 s on one shared H100.", "rev-vdW-DF2 force constants of an adsorbate by finite differences in our DFT code (94 atoms): 1,422 s on 16 vCPUs (AMD EPYC)."]}